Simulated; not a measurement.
{"material": "amorphous La₂O₃", "defect": "Zn in place of La", "method": "These results are calculated by density functional theory, in the hybrid HSE06 unless a key names another functional. The film is modelled by 6 periodic cells, with no surface, which were chosen from 9 for a low energy and a wide gap. First the learned potential PET-MAD-S 1.6 quenched them from the melt at about 400 K/ps, with springs to keep hot anions from pairing. r²SCAN then aged each by keeping whichever of over 100 local disturbances lowered it, and r²SCAN+rVV10 relaxed it to zero stress. Plain r²SCAN then relaxed its atoms once more. Each site is a random La atom of a cell. The film only relaxes about the defect, and isn't melted or annealed with it, so an impurity that was there during growth may be bonded otherwise. Our plane-wave PAW DFT code relaxed each charge at fixed volume and spin, first in r²SCAN (500 eV) from distorted starts and from the neighbouring charges' structures, and then in HSE06 (450 eV) from the best of those, at Γ. Spin–orbit coupling and zero-point motion are left out. Charged cells have Kumagai and Oba's correction, and vertical levels that of Gake et al., both in our own code, with the film's dielectric constants from perturbation theory in r²SCAN, at Γ in one to three of its cells.", "known_error": "In our tests, mostly on vacancies, H and main-group guests in oxides and nitrides, a site's thermodynamic level in HSE06 moved by 0.05 eV in VASP at the same structures (root mean square), by 0.2 in a cell four times as large, and by 0.2 with 60% more starts, which moved a mean of six sites by 0.1. Most hardly moved, and a few by 1 eV or more. Those starts moved HSE06's vertical levels by 0.4 eV, and formation energies in both HSE06 and r²SCAN by 0.2, apart from two sites in Si₃N₄. Where we compared them, HSE06's gaps of such cells lay from about 1.5 eV under measured ones (SiO₂ and AlN) to about 1 over (Nb₂O₅), so whether a level near an edge is in a real film's gap isn't settled.", "check_against_measurements": "In HSE06, eleven vertical levels in amorphous oxides were 0.9 eV from measured absorption, photoemission and detrapping energies (root mean square), which misses our bar of 0.6, though an absorption also has the attraction that these leave out. The error in a change was 1.2 eV, against 2.1 for predicting none. HSE06's thermodynamic levels in two silicate glasses failed against redox potentials in melts: under 80% of pairs were in order, and changes were worse than predicting none. A melt compensates each charge and these cells don't, and the errors follow the defect's charge, by about 1 eV for each unit.", "definitions": "A level is the Fermi level at which two relaxed charges are equal in energy, whatever barrier lies between them. A vertical level keeps the atoms of its first charge, and has no attraction between electron and hole. Each method's edges are its own highest filled and lowest empty levels of the same cell with nothing added. They can be tail states, and they and the film's own traps can lie on the miscoordinated atoms that a fast quench leaves. U is the level at which a charge gains an electron less that at which it loses one. It is given only at sites where every carrier is on or beside the defect, and the spin on the Zn changes in both steps with no bond between anions made or broken, so its mean needn't be the difference of the mean levels. A carrier counts as spread if under about half of it lies in a sphere of 15 atoms' volume. So small a cell can't hold a shallow, hydrogen-like state. A state with no unpaired electron is spin-restricted. Each method has its own state of each charge, which is the lowest that it found, except that one with a spread carrier has to be 0.7 eV lower to count, and one with a carrier trapped elsewhere 0.5 eV. Charges that weren't tried can be lower, as the film itself can trap further carriers. A bond is any contact within 0.45 Å of the covalent radii's sum that no third atom bridges at over 80°. Formation energies have the Fermi level at the method's own valence edge, and exchange atoms with hcp Zn and double hcp La. They leave out what the glass itself gained, where undoing the defect shows a gain. If the Zn held all the change, its formal valence would be the charge plus 3. An atom's spin or share is that in its Voronoi cell.", "charges_tried": ["0", "−1"], "site": "4 of 6", "place_angstrom": [2.44, 7.03, 4.78], "bonds_of_the_La_that_was_there_in_r2scan": "O at 2.38, O at 2.40, O at 2.43, O at 2.45, O at 2.49, O at 2.62, O at 2.77 Å", "the_host_cells_atoms_by_number_of_bonds_in_r2scan": {"La": {"5": 1, "6": 29, "7": 12}, "O": {"3": 2, "4": 48, "5": 13}}, "structure_before_relaxing_made_from_the_r2scan_host": {"lattice_angstrom": [[11.757, 0.444, 0.135], [0.454, 12.668, -0.64], [0.139, -0.635, 12.331]], "positions_angstrom": {"La1": [8.71, 5.43, 1.19], "La2": [9.55, 11.95, 7.87], "La3": [7.86, 2.36, 2.75], "La4": [1.95, 3.36, 6.98], "La5": [11.93, 8.4, 2.04], "La6": [4.25, 1.99, 0.21], "La7": [7.84, 1.66, 11.31], "La8": [10.74, 0.7, 5.07], "La9": [5.92, 7.7, 11.26], "La10": [7.96, 8.59, 8.49], "La11": [1.58, 0.22, 9.69], "La12": [5.89, 8.88, 5.01], "La13": [4.77, 3.44, 4.09], "La14": [8.48, 4.96, 9.33], "La15": [11.64, 6.86, 7.69], "La16": [9.58, 9.23, 5.08], "La17": [0.75, 4.05, 10.49], "La18": [1.77, 1.39, 3.23], "La19": [6.97, 2.6, 7.31], "La20": [8.02, 5.66, 5.15], "La21": [7.64, 12.29, 4.85], "La22": [10.27, 7.35, 11.23], "La23": [2.16, 4.77, 1.53], "La24": [5.25, -0.96, 9.1], "La25": [11.74, 10.65, 10.45], "La26": [5.3, 6.48, 2.18], "La27": [1.14, 10.42, 6.13], "La28": [3.4, 10.69, 11.77], "La29": [4.45, 4.34, 10.56], "La30": [5.99, 12.09, 1.92], "La31": [3.02, 10.23, 2.89], "La32": [3.41, 8.79, 8.27], "La33": [8.03, 10.83, 11.3], "La34": [10.4, 11.67, 1.53], "La35": [8.1, 8.89, 1.88], "La36": [10.56, 2.59, 7.92], "La37": [-0.41, 4.47, 4.18], "La38": [3.42, 0.09, 6.18], "La39": [2.16, 7.85, -0.99], "La40": [11.33, 1.46, 12.9], "La41": [5.42, 6.02, 7.64], "O42": [1.22, 5.28, 5.9], "O43": [2.26, 9.37, 10.19], "O44": [12.27, 3.6, 2.28], "O45": [11.42, 0.79, 2.72], "O46": [8.13, 8.54, 11.21], "O47": [9.83, 7.42, 1.35], "O48": [8.14, 11.16, 1.25], "O49": [3.04, 2.19, 5.17], "O50": [7.15, 7.37, 3.6], "O51": [9.23, 4.46, 3.45], "O52": [9.61, 6.99, 8.87], "O53": [2.68, 3.68, -0.59], "O54": [0.21, 11.49, 8.22], "O55": [11.57, 2.82, 5.55], "O56": [4.14, 5.89, 12.44], "O57": [7.67, 10.12, 3.98], "O58": [8.8, 4.18, 7.06], "O59": [11.78, 2.26, 10.63], "O60": [3.45, 11.12, 7.32], "O61": [9.78, 4.99, 11.3], "O62": [6.14, 4.03, 8.84], "O63": [3.19, -0.22, 2.12], "O64": [0.87, 6.11, 3.08], "O65": [4.05, 6.95, 9.64], "O66": [11.14, 9.86, 0.01], "O67": [1.39, 9.01, 4.0], "O68": [4.2, 7.62, 6.37], "O69": [7.09, 7.39, 6.56], "O70": [13.69, 14.31, 7.12], "O71": [5.5, 10.52, 0.1], "O72": [5.76, 9.51, 9.17], "O73": [6.49, 4.34, 2.66], "O74": [6.12, 1.35, 4.09], "O75": [7.22, -0.28, 10.12], "O76": [0.99, 5.61, 12.44], "O77": [6.4, 1.03, 0.96], "O78": [5.87, 2.76, 11.55], "O79": [8.88, 1.02, 6.71], "O80": [3.78, -0.25, 10.81], "O81": [12.29, 7.08, 9.96], "O82": [5.61, 0.5, 7.2], "O83": [6.84, 6.63, 9.42], "O84": [1.34, 8.31, 6.98], "O85": [6.98, 7.05, 0.62], "O86": [3.42, 2.74, 2.22], "O87": [8.81, 0.43, 3.86], "O88": [9.71, -0.54, 12.38], "O89": [10.12, 6.95, 5.48], "O90": [10.69, 11.2, 5.74], "O91": [6.01, 4.39, 5.95], "O92": [0.95, -0.69, 11.87], "O93": [3.63, 5.39, 3.43], "O94": [8.66, 2.35, 9.26], "O95": [4.29, 8.31, 3.43], "O96": [7.96, 10.53, 6.83], "O97": [9.0, 3.03, 0.78], "O98": [5.02, 11.23, 4.12], "O99": [2.27, 9.46, 0.83], "O100": [10.22, 9.7, 2.94], "O101": [9.67, 10.15, 9.38], "O102": [11.62, 4.51, 8.41], "O103": [2.73, 4.11, 9.02], "O104": [1.92, 11.98, 4.32], "Zn105": [2.44, 7.03, 4.78]}}, "gap_in_hse06_ev": 4.81, "gap_in_r2scan_ev": 3.78, "levels": [{"charges": "0/−1", "above_valence_edge_in_hse06_ev": 0.66, "below_conduction_edge_in_hse06_ev": 4.16, "above_valence_edge_in_r2scan_ev": 0.02, "notes_on_hse06": ["Here the spin changes on the atoms beside the Zn, and hardly on the Zn itself."]}], "vertical_levels": [{"from_charge": "0", "to_charge": "−1", "above_valence_edge_in_hse06_ev": 2.46, "below_conduction_edge_in_hse06_ev": 2.36}], "states_in_hse06": [{"charge": "0", "unpaired_electrons": 1, "carriers": "on or beside the defect", "lowest_of_the_charges_tried_at_fermi_levels": "below 0.66 eV", "formation_energy_in_r2scan_ev": 8.22, "bonds_of_the_added_Zn": "O at 1.97, O at 2.01, O at 2.02, O at 2.06 Å", "atoms_with_most_spin": [{"atom": "O67", "spin": 0.62, "from_the_added_atom_angstrom": 2.0, "bonds": "Zn at 2.02, La at 2.50, La at 2.76 Å"}, {"atom": "O68", "spin": 0.38, "from_the_added_atom_angstrom": 3.0, "bonds": "La at 2.39, La at 2.47, La at 2.49 Å"}], "other_minima": [{"uncorrected_energy_over_this_in_hse06_ev": -0.08, "unpaired_electrons": 1, "carriers": "some trapped elsewhere in the film"}, {"uncorrected_energy_over_this_in_hse06_ev": 0.15, "unpaired_electrons": 1}, {"uncorrected_energy_over_this_in_hse06_ev": 0.33, "unpaired_electrons": 1}], "unpaired_electrons_tried_in_either_method": [1], "starts": {"HSE06": 4, "r²SCAN": 13}, "largest_force_ev_per_angstrom": 0.028, "relaxed_positions_of_atoms_that_moved_over_0.15_angstrom": {"La1": [8.45, 5.27, 1.17], "La3": [7.78, 2.17, 2.79], "La4": [2.08, 3.45, 7.03], "La5": [11.81, 8.05, 1.97], "La6": [4.55, 2.09, 0.34], "La7": [8.12, 1.82, 11.14], "La8": [10.68, 0.45, 5.03], "La11": [1.57, 0.34, 9.8], "La14": [8.41, 4.96, 9.14], "La18": [1.8, 1.27, 3.38], "La19": [6.95, 2.63, 7.05], "La22": [10.11, 7.21, 11.2], "La23": [2.12, 4.56, 1.59], "La24": [5.25, -0.81, 9.29], "La25": [11.85, 10.46, 10.28], "La26": [5.16, 6.66, 2.09], "La27": [1.22, 10.4, 6.46], "La28": [3.39, 10.85, 11.84], "La30": [5.98, 11.56, 1.92], "La31": [2.91, 10.07, 2.99], "La32": [3.48, 8.87, 8.41], "La34": [10.46, 11.43, 1.47], "La35": [8.1, 8.7, 2.0], "La36": [10.6, 2.66, 7.66], "La37": [-0.49, 4.31, 4.2], "La40": [11.3, 1.28, 13.03], "O43": [2.45, 9.29, 10.49], "O44": [12.29, 3.43, 2.43], "O45": [11.54, 0.51, 2.76], "O46": [8.11, 8.52, 10.96], "O47": [9.74, 7.22, 1.27], "O48": [8.17, 10.86, 1.18], "O50": [7.04, 7.24, 3.59], "O53": [2.96, 3.74, -0.48], "O54": [0.21, 11.64, 8.29], "O55": [11.55, 2.62, 5.41], "O56": [4.23, 6.04, 12.3], "O58": [8.87, 4.14, 6.86], "O59": [11.89, 2.3, 10.99], "O60": [3.39, 11.31, 7.59], "O61": [9.34, 4.84, 11.23], "O62": [6.11, 4.07, 8.65], "O63": [3.13, -0.59, 2.39], "O64": [0.8, 5.91, 3.14], "O66": [11.09, 9.69, -0.14], "O67": [2.25, 8.45, 4.79], "O68": [4.09, 7.88, 6.32], "O70": [13.66, 14.49, 7.25], "O71": [5.48, 10.62, -0.13], "O73": [6.35, 4.19, 2.43], "O74": [6.44, 1.82, 4.71], "O75": [7.29, -0.18, 10.25], "O76": [1.04, 5.39, 12.49], "O77": [6.29, 0.87, 1.45], "O78": [6.13, 2.8, 11.51], "O80": [3.79, -0.11, 11.04], "O81": [12.23, 6.86, 10.09], "O82": [5.58, 0.53, 7.38], "O84": [1.03, 8.69, 7.92], "O86": [3.41, 2.6, 2.29], "O87": [8.77, 0.2, 3.79], "O90": [10.88, 11.11, 5.8], "O91": [5.98, 4.59, 5.87], "O94": [8.77, 2.37, 9.08], "O95": [4.97, 9.0, 2.7], "O96": [8.1, 10.61, 6.79], "O98": [5.21, 11.37, 4.4], "O99": [1.94, 9.03, 1.25], "O100": [10.36, 9.55, 3.01], "O104": [1.95, 11.78, 4.51], "Zn105": [2.19, 6.45, 4.55]}}, {"charge": "−1", "unpaired_electrons": 0, "lowest_of_the_charges_tried_at_fermi_levels": "above 0.66 eV", "formation_energy_in_r2scan_ev": 8.24, "correction_included_in_hse06_ev": 0.2, "bonds_of_the_added_Zn": "O at 1.99, O at 2.01, O at 2.06, O at 2.07 Å", "unpaired_electrons_tried_in_either_method": [0], "starts": {"HSE06": 2, "r²SCAN": 9}, "largest_force_ev_per_angstrom": 0.023, "relaxed_positions_of_atoms_that_moved_over_0.15_angstrom": {"La1": [8.54, 5.34, 1.2], "La3": [7.74, 2.24, 2.79], "La4": [2.08, 3.5, 7.02], "La5": [11.9, 8.21, 2.04], "La6": [4.42, 2.04, 0.33], "La7": [8.07, 1.76, 11.19], "La8": [10.65, 0.49, 5.0], "La13": [4.74, 3.59, 4.1], "La14": [8.43, 4.96, 9.18], "La17": [0.9, 4.02, 10.45], "La18": [1.77, 1.3, 3.37], "La19": [6.94, 2.63, 7.07], "La22": [10.18, 7.23, 11.23], "La23": [2.09, 4.62, 1.57], "La24": [5.21, -0.79, 9.3], "La25": [11.85, 10.4, 10.17], "La26": [5.21, 6.62, 2.13], "La27": [1.2, 10.27, 6.26], "La28": [3.24, 10.76, 11.91], "La29": [4.62, 4.33, 10.56], "La30": [5.94, 11.64, 1.89], "La31": [2.9, 10.03, 3.0], "La32": [3.52, 8.93, 8.37], "La34": [10.4, 11.53, 1.4], "La35": [8.12, 8.76, 1.97], "La36": [10.6, 2.65, 7.69], "La37": [-0.49, 4.34, 4.21], "La40": [11.28, 1.33, 13.0], "La41": [5.35, 6.15, 7.58], "O42": [1.32, 5.4, 5.87], "O43": [2.39, 9.29, 10.4], "O44": [12.27, 3.44, 2.38], "O45": [11.5, 0.56, 2.74], "O46": [8.14, 8.51, 11.0], "O48": [8.11, 10.93, 1.15], "O53": [2.89, 3.75, -0.53], "O55": [11.55, 2.64, 5.43], "O56": [4.26, 6.0, 12.32], "O58": [8.87, 4.14, 6.91], "O59": [11.91, 2.31, 10.95], "O60": [3.38, 11.3, 7.52], "O61": [9.41, 4.9, 11.26], "O63": [3.12, -0.46, 2.36], "O64": [0.7, 5.89, 3.04], "O66": [11.04, 9.8, -0.17], "O67": [1.62, 8.56, 4.27], "O68": [4.25, 7.95, 6.45], "O70": [13.72, 14.54, 7.28], "O71": [5.39, 10.59, -0.08], "O72": [5.83, 9.64, 9.08], "O73": [6.34, 4.31, 2.51], "O74": [6.4, 1.86, 4.71], "O76": [1.05, 5.48, 12.46], "O77": [6.22, 0.94, 1.45], "O78": [6.04, 2.69, 11.52], "O80": [3.7, -0.18, 11.04], "O81": [12.26, 6.91, 10.06], "O82": [5.57, 0.53, 7.38], "O84": [1.02, 8.66, 7.83], "O87": [8.73, 0.27, 3.77], "O90": [10.84, 11.14, 5.75], "O91": [5.95, 4.59, 5.9], "O92": [0.8, -0.86, 11.8], "O93": [3.5, 5.59, 3.42], "O94": [8.8, 2.34, 9.14], "O95": [4.9, 8.88, 2.83], "O96": [8.11, 10.57, 6.73], "O98": [5.21, 11.41, 4.37], "O99": [2.04, 9.24, 1.05], "O103": [2.85, 4.19, 9.07], "O104": [1.94, 11.83, 4.49], "Zn105": [2.03, 6.6, 4.45]}}]}